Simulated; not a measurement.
{"formula": "CrO3", "space_group": "C2/c", "property": "refractive index and optical absorption", "method": {"name": "r²SCAN+rVV10 by independent particles, moved to HSE06's gap, without excitons, local fields, phonons or spin–orbit coupling", "program": "dft", "known_error": "In our tests on 54 crystals with direct gaps over 1.2 eV, it missed the refractive index measured below the gap by 3% on average, while Abbe numbers were about a quarter too high, and absorption near the edge was often only half the measured."}, "notes": ["Local fields would lower the index and the absorption most for light polarised perpendicular to its chains.", "The chromate ion also absorbs light below this gap, by an excitation within the ion, so the gap is no edge of absorption. The onsets and the Abbe number are then too high, and the index too low.", "The onsets share the error of HSE06's gap. We have no test on chromates, and in our tests on 35 oxides of other early transition metals with wide gaps, HSE06 lay 1.0 eV above the measured edge of absorption on average.", "The remaining notes are on the crystal's structure and ground state.", "In a chromate or an alkali metal's vanadate, the gap in r²SCAN+rVV10 can be too wide, as four were by 15 to 23% in our tests."], "structure": {"cell": {"a": 9.706, "b": 8.708, "c": 5.738, "beta": 110.39}, "sites": [["Cr", "8f", 0.2136, 0.0931, 0.2355], ["O", "8f", 0.1159, 0.3985, 0.6631], ["O", "8f", 0.1492, 0.0043, 0.4509], ["O", "8f", 0.1515, 0.2612, 0.1923]], "relaxed_in": "r²SCAN+rVV10", "starting_structure": "a calculated one from the Alexandria database"}, "values": {"refractive_index_at_long_wavelengths": 2.16, "electronic_permittivity": 4.65, "refractive_index_at_589_nm": 2.27, "refractive_index_at_589_nm_by_polarisation": {"at 3° from c": 2.19, "nearly perpendicular to the bc plane": 2.29, "along b": 2.32}, "birefringence_at_long_wavelengths": 0.139, "birefringence_at_589_nm": 0.131, "abbe_number": 14, "onset_of_direct_absorption_at_1_per_μm_eV": 3.8, "onset_above_band_gap_eV": 0.03, "onset_of_direct_absorption_at_10_per_μm_eV": 3.91, "direct_absorption_at_589_nm_per_μm": 0, "efficiency_of_an_ideal_solar_cell_0.5_μm_thick_by_direct_absorption_percent": 0.3}, "measured": ["Measured on CrO3 (Ama2): refractive index 1.874 (film, at 564 nm).", "Measured on CrO3 (Ama2): refractive index 1.634 (film, at 193 nm)."], "ground_state": {"method": "r²SCAN+rVV10", "program": "dft", "energy_above_hull_meV_per_atom": 55, "magnetic_order": "none"}, "notes_on_the_results": {"notes": ["Every transition is moved up by 1.20 eV, which makes the least direct gap 3.79 eV, as in HSE06. That is also its band gap, to within 0.02 eV.", "The transition across r²SCAN+rVV10's least direct gap, at Γ, is forbidden or nearly so: its Kane energy 2|p|²/m is under 0.01 eV. The first transition at that point whose mean Kane energy is 1 eV or more lies 1.34 eV higher.", "The polarisations' onsets lie close together: their spread, from where one reaches 1 per μm to where all do, is 0.06 eV.", "Up to 11 eV, the mean ε₂, smoothed by 0.1 eV, has peaks of 5.8 at 4.2 eV, 7.4 at 5.1 eV and 5.2 at 6.8 eV.", "The remaining notes are on the crystal's structure and ground state.", "Another structure of this formula, one from the Materials Project in space group Ama2, lies 12 meV per atom below the crystal."]}, "run_times": {"this_property": ["HSE06 single point with band energies (16 atoms, 45 k-points, bands at 8 k-points): 29 s on 16 vCPUs (AMD EPYC).", "r²SCAN+rVV10 single point with independent-particle optics, 2 runs (16 atoms, 75 k-points): 27 s (1 k-point for the optics, 46 empty bands) and 4.1 min (69 empty bands, k·p interpolation between the k-points) on 4 vCPUs (AMD EPYC).", "Together these used 26 vCPU-minutes."]}}